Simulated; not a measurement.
{"formula": "Mg3SeS2", "space_group": "Immm", "property": "Seebeck coefficient against doping and temperature", "of": {"carriers": "holes"}, "method": {"name": "Boltzmann equation at a constant relaxation time, on r²SCAN's bands with spin–orbit coupling", "program": "The DFT code and BoltzTraP2 26.3.1"}, "notes": ["BoltzTraP2 interpolated the bands from 326 k-points that symmetry leaves distinct, and misses further points near the edges by about 1 meV.", "Each mass is that of one parabolic band with as many holes and the same conductivity or Seebeck coefficient.", "While one sign of carrier conducts, the coefficient depends on how the relaxation time changes with energy, and not on its length. The second set of values has scattering in proportion to the density of states, which in doped crystals missed measurements by more, nearly always falling short, and sometimes had the wrong sign.", "Doping only moves the Fermi level in the static crystal's bands, which is crude at 10²¹ per cm³. Phonon drag and polarons are left out, and whether the crystal can be so doped or so heated isn't calculated.", "The remaining notes are on the crystal's structure and ground state.", "The gap in r²SCAN is typically 20 to 30% too narrow, by our tests."], "caution": "Some of these results are doubtful; see the notes after them.", "structure": {"cell": {"a": 3.74, "b": 5.302, "c": 11.236}, "sites": [["Mg", "2a", 0, 0, 0], ["Mg", "4i", 0, 0, 0.3254], ["Se", "2d", 0.5, 0, 0.5], ["S", "4j", 0.5, 0, 0.1665]], "relaxed_in": "r²SCAN", "starting_structure": "a calculated one from the Alexandria database"}, "values": {"net_doping_per_cm3": [1e+18, 1e+19, 1e+20, 1e+21], "seebeck_coefficient_microvolt_per_K": {"300 K": [580, 382, 192, 52], "600 K": [664, 466, 270, 108], "900 K": [722, 524, 328, 154]}, "seebeck_coefficient_with_scattering_by_density_of_states_microvolt_per_K": {"300 K": [510, 317, 150, 16], "600 K": [610, 412, 220, 53], "900 K": [661, 463, 267, 91]}, "seebeck_coefficient_by_axis_microvolt_per_K": {"a": {"300 K": [579, 382, 190, 41], "600 K": [653, 455, 259, 88], "900 K": [702, 504, 308, 129]}, "b": {"300 K": [581, 384, 196, 69], "600 K": [681, 483, 290, 129], "900 K": [745, 547, 351, 174]}, "c": {"300 K": [615, 427, 308, 162], "600 K": [861, 664, 465, 233], "900 K": [888, 689, 488, 269]}}, "conductivity_over_relaxation_time_1e18_per_ohm_m_s": {"300 K": [0.036, 0.36, 3.5, 26], "600 K": [0.031, 0.31, 3.0, 25], "900 K": [0.027, 0.27, 2.6, 23]}, "conductivity_over_relaxation_time_by_axis_1e18_per_ohm_m_s": {"a": {"300 K": [0.091, 0.9, 8.7, 58], "600 K": [0.073, 0.73, 7.1, 52], "900 K": [0.059, 0.59, 5.8, 46]}, "b": {"300 K": [0.018, 0.18, 1.7, 16], "600 K": [0.016, 0.16, 1.6, 16], "900 K": [0.016, 0.16, 1.6, 15]}, "c": {"300 K": [0.00086, 0.0083, 0.074, 3.8], "600 K": [0.0024, 0.024, 0.26, 5.7], "900 K": [0.005, 0.05, 0.53, 7.7]}}, "fermi_level_below_the_valence_band_top_eV": {"300 K": [-0.1, -0.04, 0.02, 0.17], "600 K": [-0.27, -0.15, -0.03, 0.15], "900 K": [-0.46, -0.29, -0.1, 0.12]}, "conductivity_mass_in_electron_masses": {"300 K": [0.77, 0.78, 0.81, 1.1], "600 K": [0.92, 0.92, 0.94, 1.1], "900 K": [1.1, 1.1, 1.1, 1.2]}, "seebeck_mass_in_electron_masses": {"300 K": [2.0, 2.0, 1.9, 1.8], "600 K": [1.9, 1.9, 1.9, 2.0], "900 K": [2.0, 2.0, 2.0, 2.1]}, "highest_power_factor_over_relaxation_time_1e10_W_per_m_K2_s": {"300 K": 13, "600 K": 29, "900 K": 55}, "doping_at_that_power_factor_per_cm3": {"300 K": 1e+20, "600 K": 5e+20, "900 K": 1e+21}, "seebeck_coefficient_at_that_power_factor_microvolt_per_K": {"300 K": 164, "600 K": 150, "900 K": 154}, "gap_of_these_bands_eV": 2.93}, "ground_state": {"method": "r²SCAN", "program": "dft", "energy_above_hull_meV_per_atom": 15, "magnetic_order": "none"}, "notes_on_the_results": {"notes": ["The bands have a gap of 2.93 eV, against a gap of 2.97 eV without spin–orbit coupling.", "Within 0.3 eV of their top, the valence bands have maxima at Γ (one valley) and at Γ (one valley, 0.13 eV lower).", "The values without an axis are for grains of all orientations side by side. It can conduct under 5% as well along c as it does at best, so the coefficient there is of little use.", "The highest power factor is sought among the dopings of 10¹⁷ to 10²¹ per cm³ that give the coefficient the carriers' own sign, and leave the Fermi level within 0.5 eV of the gap. At 900 K it is still rising at one of those limits."], "on_the_method": {"known_error": "In our only tests with gaps over 1 eV in r²SCAN, on three oxides and TiCoSb, whose gaps reach 2.2 eV, it fell short of all 14 measured coefficients, typically by a third."}}, "run_times": {"this_property": ["r²SCAN+SOC single point with band energies, 3 runs (6 atoms, 72 k-points): from 8 s (bands at 65 k-points) to 12 s (bands at 141 k-points) on 16 vCPUs (AMD EPYC), summing to 30 s.", "BoltzTraP2, band interpolation and Boltzmann transport (6 atoms, 6 bands, 326 irreducible k-points): 9 s on 4 vCPUs (AMD EPYC).", "BoltzTraP2, band interpolation and search for valleys (6 atoms, 6 bands, 326 irreducible k-points): 5 s on 4 vCPUs (AMD EPYC).", "Together these used 8.9 vCPU-minutes."]}}